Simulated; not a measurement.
{"material": "amorphous Ge₂₅S₄₈Te₂₇", "nominal_atomic_percent": {"Ge": 25.0, "S": 48.0, "Te": 27.0}, "how_its_cells_were_made": "A learned potential (a NEP) cooled 6 melts of about 100 atoms (starting temperature 1200 K) at 0.7 K/ps, under 0.3 GPa, and another, PET-MAD, annealed them. VASP, in r²SCAN+rVV10 without spin, then relaxed each glass's atoms and volume at 0 K. The melts were cooled under a load, which was chosen to bring six trial glasses near their measured densities. So fast a quench leaves more disorder than a real glass has, and the composition may really crystallise or unmix.", "cell": "Number 6 of 6. One cell's values scatter about the glass's.", "atoms_in_the_cell": {"Ge": 25, "S": 48, "Te": 27}, "structure": {"method": "A learned potential's quench, last relaxed in r²SCAN+rVV10 by our DFT code.", "cubic_cell_side_angstrom": 14.524, "positions_angstrom": {"Ge": [[11.92, 10.6, 12.61], [5.31, 11.09, 1.31], [1.26, 11.5, 5.54], [4.32, 4.24, 1.95], [14.4, 0.96, 7.73], [8.89, 1.43, 13.59], [9.13, 0.91, 2.48], [2.62, 1.92, 7.31], [13.91, 12.99, 0.14], [12.6, 12.58, 6.22], [2.84, 12.82, 13.88], [5.3, 3.06, 6.9], [3.41, 11.36, 11.38], [6.92, 4.28, 13.97], [10.82, 2.99, 8.56], [9.86, 10.09, 0.07], [5.46, 6.18, 4.77], [8.22, 12.97, 0.39], [9.0, 12.51, 6.82], [7.93, 1.06, 8.49], [4.53, 9.88, 4.35], [7.74, 4.18, 2.79], [13.87, 12.49, 3.05], [8.43, 3.44, 10.96], [3.42, 9.42, 8.51]], "S": [[10.13, 0.9, 8.73], [7.98, 10.58, 6.31], [8.73, 13.88, 12.92], [5.91, 2.95, 2.8], [6.15, 11.12, 3.38], [3.89, 12.86, 1.31], [8.58, 8.63, 1.14], [2.23, 10.79, 13.22], [4.19, 2.55, 8.78], [3.74, 5.87, 3.38], [2.13, 11.06, 9.64], [3.86, 2.14, 5.45], [11.98, 9.38, 14.48], [4.92, 5.12, 14.47], [6.76, 2.08, 13.81], [3.91, 13.47, 12.03], [12.77, 12.7, 12.77], [0.71, 3.04, 7.4], [7.47, 5.17, 12.0], [1.14, 14.28, 14.08], [1.86, 14.4, 7.67], [10.26, 14.04, 3.84], [0.85, 9.62, 4.53], [7.45, 13.39, 8.26], [14.48, 11.21, 1.32], [7.39, 2.35, 6.73], [14.37, 11.73, 7.3], [11.0, 12.06, 7.72], [4.61, 9.06, 0.94], [12.32, 11.45, 4.3], [7.27, 14.37, 1.86], [8.81, 14.19, 5.35], [5.23, 5.29, 6.82], [5.41, 8.24, 5.64], [10.11, 2.65, 12.2], [7.56, 6.03, 4.01], [8.56, 4.87, 0.83], [6.78, 11.46, 14.2], [12.67, 3.14, 9.83], [1.35, 8.34, 8.18], [6.99, 1.81, 10.39], [12.97, 14.15, 1.84], [9.65, 10.65, 12.45], [10.36, 1.48, 0.74], [9.31, 4.52, 9.24], [9.96, 11.95, 1.33], [1.09, 13.26, 4.17], [9.07, 2.71, 3.81]], "Te": [[12.46, 6.06, 1.17], [1.26, 6.96, 13.23], [13.0, 9.53, 10.54], [0.41, 7.17, 1.69], [9.98, 8.93, 3.1], [11.06, 7.59, 10.52], [8.89, 8.73, 9.39], [2.02, 3.1, 11.35], [1.71, 5.74, 10.44], [10.93, 6.42, 3.55], [2.61, 9.48, 2.64], [1.76, 6.52, 6.65], [9.5, 8.7, 6.66], [12.09, 6.2, 7.38], [12.94, 3.36, 2.13], [0.01, 3.09, 13.31], [13.31, 0.85, 10.09], [13.89, 6.75, 5.34], [0.71, 3.49, 3.5], [5.66, 10.1, 11.09], [13.53, 5.51, 12.6], [4.83, 7.84, 12.35], [2.5, 2.44, 1.69], [11.35, 3.82, 6.19], [4.42, 6.2, 10.18], [3.75, 11.45, 6.33], [12.74, 0.6, 5.77]]}}, "density": {"method": "The volume that VASP's r²SCAN+rVV10 gave after the learned potential's quench.", "known_error": "It was about 4% under the measured density in 32 chalcogenide glasses and films.", "g_per_cm3": 3.69}, "thermal_conductivity": {"method": "Calculated by the harmonic theory of Allen and Feldman, in r²SCAN+rVV10 without spin, by our plane-wave PAW DFT code. That relaxed the cell's atoms again at its volume, to 0.003 eV/Å, and found its force constants by perturbation theory, at 300 eV and Γ. They were interpolated to 4×4×4 wavevectors, with the long-ranged forces of the Born charges. A mode's diffusivity sums its couplings to the others by the heat flux, and we gave that sum's delta function a Gaussian's standard deviation of 0.49 meV, which is four spacings of the lower half of the modes. The modes have Bose–Einstein statistics, and the structure is frozen at every temperature. Anharmonicity, the long free paths of sound waves, any electrons' heat and a film's interfaces are left out.", "known_error": "It usually reads low, and it failed its check on changes. For about 35 chalcogenide glasses and films at room temperature, it gave a median of about 0.75 of the measured value, and 0.6 to 1.15 for eight in ten. Most bulk selenides read about 0.7, as did Ge₂Sb₂Te₅, the best-measured film, while one laboratory's films and two Te-rich glasses mostly read high. It followed the changes among bulk Ge–Ga–Se glasses, but among like tellurides it did worse than assuming none. Other temperatures are unchecked, and many such glasses soften or crystallise below 600 K.", "cautions": ["Some of these results are doubtful; see the notes after them."], "at_300_k_w_per_m_k": 0.152, "along_x_y_and_z_at_300_k_w_per_m_k": [0.155, 0.121, 0.181], "by_temperature_w_per_m_k": {"100 K": 0.128, "150 K": 0.14, "200 K": 0.146, "250 K": 0.15, "300 K": 0.152, "400 K": 0.155, "500 K": 0.156, "600 K": 0.157}, "notes_on_the_results": {"cautions": ["In this cell, some interpolated modes away from Γ are imaginary, and are left out."]}}, "dielectric_response": {"method": "Perturbation theory in r²SCAN+rVV10 by our DFT code, on one shifted k-point, with the ions' part from the harmonic modes at Γ. One soft mode can dominate that part in a cell.", "known_error": "These weren't checked against measurements, and defect levels in a quenched cell's gap can inflate them. In 99 chalcogenide cells the electronic constant was a median 6% above that of a method in VASP, and the static one 9%. In this cell, the program warned that the k-points may be too few for this response.", "electronic_dielectric_constant": 6.58, "static_dielectric_constant": 10.4, "mean_born_charges_e": {"Ge": 2.65, "S": -1.45, "Te": 0.12}}, "run_times": ["r²SCAN+rVV10 relaxation, perturbation theory with a field and Allen–Feldman sums in our DFT code (100 atoms): 848 s on 16 vCPUs (AMD EPYC)."]}